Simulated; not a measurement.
{"formula": "Ni5Cu2Al", "space_group": "I4/mmm", "property": "magnetic ground state among collinear orders", "method": {"name": "r²SCAN", "program": "dft", "known_error": "On metals of V to Ni other than oxides and halides in our tests, it told rightly whether a magnet has a net moment or is an antiferromagnet in 82 of 96, made strong magnets' net moments 14% too large on average, and gave moments to 13 of 22 that have no magnetic order. Its competing phases and elements may have used any of our builds. Put on one zero, their energies agreed within 0.13 meV per atom in nine of ten, but about one magnetic run in fifty ended in another state."}, "notes": ["The moments are spins alone, and a site's is that within a sphere whose radius is about 0.4 of its atom's shortest bond.", "A label such as Ni1 counts that element's sites, in the structure's order.", "Moments that are too large can reverse the polarisation's sign, as they do in iron.", "In our tests r²SCAN made most magnetic metals' net moments too large, a few by over half. A weak moment can be several times too large, and even a large one may not be real."], "caution": "Some of these results are doubtful; see the notes after them.", "values": {"magnetic_order": "ferromagnetic", "kind_of_order_is_decided_in_this_method": false, "net_moment_μB_per_formula_unit": 1.73, "magnetisation_T": 0.23, "site_moments_μB": {"Ni1": 0.56, "Ni2": 0.36}, "spin_polarisation_at_fermi_level_percent": -29, "list_of_orders": [{"order": "parallel spins", "energy_meV_per_magnetic_atom": 0}, {"order": "spins opposed in all of the Ni2–Ni2 pairs at 3.47 Å and none of the Ni1–Ni1 pairs at 3.57 Å", "energy_meV_per_magnetic_atom": 3.3}, {"order": "spins opposed in half of the Ni1–Ni1 pairs at 3.57 Å (0.3 μB on only 3/5 of the Ni)", "energy_meV_per_magnetic_atom": 22}]}, "structure": {"cell": {"a": 3.566, "c": 13.772}, "sites": [["Ni", "2a", 0, 0, 0], ["Ni", "8g", 0, 0.5, 0.1239], ["Cu", "4e", 0, 0, 0.2496], ["Al", "2b", 0, 0, 0.5]], "relaxed_in": "r²SCAN", "starting_structure": "a calculated one from the Alexandria database"}, "ground_state": {"method": "r²SCAN", "program": "dft", "energy_above_hull_meV_per_atom": 33}, "notes_on_the_results": {"notes": ["By their coarse meshes of k-points, the list's energies can be several meV off.", "The polarisation is averaged over about 0.1 eV, and is negative since it favours the minority spin.", "The magnetic order is undecided, since the lowest states are too close to rank with confidence. One of them has opposed spins and no net moment, and the values are for another.", "This is the lowest state found from 16 collinear starts. The list's distances and energies, per Ni, are from rougher runs with fewer k-points, on the structure relaxed from parallel spins. With the two compared states relaxed and with the full k-points, the best other state lies 2.9 meV per Ni higher. The list leaves out further states, from +22 up."]}}